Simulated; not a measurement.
{"formula": "LaRhPdSb2", "space_group": "P4/nmm", "property": "orbital make-up of the electronic states", "method": {"name": "r²SCAN, with Löwdin's projections of the states", "program": "our DFT code", "known_error": "In our tests on 61 crystals, our DFT code and VASP agreed within 0.05 eV on a centre and 1 point on a share nine times in ten, but another choice of orbitals often changes a share by 10 to 60% of itself, and typically moves a centre by 0.1 eV, or by 0.3 for an early metal's d and 0.7 for a metal's p."}, "notes": ["Our DFT code projects the states on free atoms' orbitals, made orthogonal by Löwdin's method, and our own script averages over energy, so counts and shares are approximate.", "A shell's centre is the mean energy of the middle 80% of its filled states, over all its element's atoms, and its marks are the means around their 10% and 90% points. Its count includes its share of the bonds, so a formally empty shell has one too.", "Energies are from the Fermi level, and states are counted down to −12 eV, or −17 for La 5d, Sb 5s and Sb 5p. A shell may have gaps between its marks, so its centre is a mean and needn't be a level. Weight in a distant band can pull a mark far out, and the centre too.", "Densities of states are of both spins, and are converged to about 5%, except beside narrow peaks and in dips. Those at the Fermi level are averaged over about 0.1 eV, so beside a steep edge they take in its tail.", "The rest of the states lies in shells that aren't named, such as most elements' outer s, or in no orbital, as between the atoms. Most metals' empty p shells aren't projected on, so their neighbours' counts and shares take in part of that weight.", "The d shell of La is wide enough to take in part of the neighbours' states, so its weight in the filled states and at the Fermi level can be too high.", "The f shell of La is empty in the free atom, so its count is mixed in from other states, and its weight in the filled states and at the Fermi level depends much on the projection.", "These states are calculated without spin–orbit coupling, which would split Sb 5p."], "structure": {"origin_choice": 2, "cell": {"a": 4.625, "c": 10.421}, "sites": [["La", "2c", 0.25, 0.25, 0.2466], ["Rh", "2c", 0.25, 0.25, 0.6157], ["Pd", "2a", 0.75, 0.25, 0], ["Sb", "2b", 0.75, 0.25, 0.5], ["Sb", "2c", 0.25, 0.25, 0.8642]], "relaxed_in": "r²SCAN", "starting_structure": "a calculated one from the Open Quantum Materials Database"}, "values": {"filled_shells": {"La 5d": {"electrons_per_atom": 2.1, "centre_eV": -2.39, "lower_mark_eV": null, "upper_mark_eV": -0.4}, "La 4f": {"electrons_per_atom": 0.2, "centre_eV": -1.65, "lower_mark_eV": -4.8, "upper_mark_eV": -0.2}, "Rh 4d": {"electrons_per_atom": 8.5, "centre_eV": -2.87, "lower_mark_eV": -4.9, "upper_mark_eV": -1.2}, "Pd 4d": {"electrons_per_atom": 9.3, "centre_eV": -3.11, "lower_mark_eV": -4.6, "upper_mark_eV": -1.5}, "Sb 5s": {"electrons_per_atom": 1.5, "centre_eV": -10.04, "lower_mark_eV": -11.3, "upper_mark_eV": -5.4}, "Sb 5p": {"electrons_per_atom": 3.3, "centre_eV": -3.6, "lower_mark_eV": -5.6, "upper_mark_eV": -0.8}}, "states_at_the_fermi_level_per_eV_per_atom": 0.4, "mean_states_per_eV_per_atom_in_ranges_from_the_fermi_level": {"−1.5 to 0 eV": 0.66, "−0.3 to 0 eV": 0.47, "0 to 0.3 eV": 0.4, "0 to 1.5 eV": 0.37}, "shares_at_the_fermi_level_percent": {"Sb 5p": 30, "La 5d": 21, "Rh 4d": 20, "Pd 4d": 12, "Sb 5s": 6, "La 4f": 5, "the rest": 6}, "states_at_the_fermi_level_per_eV_per_atom_of_its_element": {"La 5d": 0.42, "La 4f": 0.1, "Rh 4d": 0.39, "Pd 4d": 0.24, "Sb 5s": 0.057, "Sb 5p": 0.3}}, "ground_state": {"method": "r²SCAN", "program": "our DFT code", "energy_above_hull_meV_per_atom": 0, "magnetic_order": "none"}, "notes_on_the_results": {"notes": ["Part of La 5d lies far down, among the s bands, which pull its lower mark down to −7.5 eV, so that isn't given as a value.", "Within 1.5 eV of the Fermi level the density of states, per eV and atom and averaged over about 0.1 eV, is highest (0.92) at −1.05 eV. Within 1.5 eV of the Fermi level it is lowest (0.26) at +0.95 eV."]}, "run_times": {"this_property": ["Our DFT code, r²SCAN single point with density of states (10 atoms, 256 k-points, 1,372-point k-mesh for the density of states): 21 s on 16 vCPUs (AMD EPYC)."]}}